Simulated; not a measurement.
{"formula": "CrRh2", "space_group": "P6_3/mmc", "property": "electric field gradients and quadrupole couplings", "method": {"name": "r²SCAN", "program": "dft", "known_error": "In our tests on 74 crystals, none a known magnet or with a U, 83 quadrupole couplings lay typically 10% from the measured ones, but small ones can be far off, and in four salts with nearly degenerate d orbitals Fe's Mössbauer splittings were mostly 1.6 to 3 times too large."}, "notes": ["The gradients are for atoms at rest. Vzz is the tensor's principal value of largest size. A coupling is the size of eQVzz/h, for the isotope's tabulated quadrupole moment Q (Stone, IAEA, INDC(NDS)-0833, 2021).", "The gradients are those of the magnetic state, whose order, uneven filling of the orbitals or slight distortion can give a site a gradient or an asymmetry that the structure's symmetry forbids. Where it makes a site's atoms differ, the largest is given. An NQR line leaves out the hyperfine field of that order, which would split it.", "The remaining notes are on the crystal's structure and ground state.", "r²SCAN puts the magnetic metals Cr, Fe and Co too low in energy beside many of their compounds, so one that has been made can seem unstable, most of all where that element is among its competing phases.", "r²SCAN can give a metal moments that are too large, or that the real one lacks, and can choose the wrong order."], "caution": "Some of these results are doubtful; see the notes after them.", "values": {"sites": {"Cr": {"Vzz_1e21_V_per_m2": 1.21, "asymmetry": 0.26, "Vzz_axis": "at right angles to c (towards a neighbouring Cr)", "isotope": "53Cr", "quadrupole_coupling_size_MHz": 4.41, "highest_NQR_line_MHz": 2.23}, "Rh": {"Vzz_1e21_V_per_m2": -1.21, "asymmetry": 0.11}}}, "structure": {"cell": {"a": 2.697, "c": 12.861}, "sites": [["Cr", "2b", 0, 0, 0.25], ["Rh", "4f", "1/3", "2/3", 0.0912]], "relaxed_in": "r²SCAN", "starting_structure": "a calculated one from the Alexandria database"}, "ground_state": {"method": "r²SCAN", "program": "dft", "energy_above_hull_meV_per_atom": 66, "magnetic_order": "antiferromagnetic"}, "notes_on_the_results": {"notes": ["By Löwdin's projections, Cr's d orbitals hold 4.98 electrons, and dxy + dx²−y² − (dxz + dyz)/2 − dz² is +0.01, with z along the axis of Vzz. These counts move charge from anions to cations, so they compare only between sites with like neighbours, and to about 0.03 electron. A positive imbalance makes Vzz more positive, but uneven p orbitals, which aren't counted, often outweigh it.", "At Rh, a coarser mesh of k-points may change the gradient by up to a quarter, or by 0.04 × 10²¹ V/m² where it is small.", "The remaining notes are on the crystal's structure and ground state.", "Another structure of this formula, one from Alexandria in space group Pnma, lies 14 meV per atom below the crystal.", "In its magnetic order, a distortion strains the crystal by up to 0.6% and shifts atoms by up to 0.02 Å, which is averaged out in the structure that is given."]}, "run_times": {"this_property": ["r²SCAN single point with electric field gradients, 2 runs (12 atoms, spin-polarised): 24 s (576 k-points) and 36 s (1,144 k-points) on 16 vCPUs (AMD EPYC).", "r²SCAN single point (12 atoms, 576 k-points, spin-polarised): 30 s on 16 vCPUs (AMD EPYC).", "Together these used 24 vCPU-minutes."]}}